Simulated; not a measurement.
{"formula": "C18H12Cl2N2O4", "space_group": "P-1", "property": "orbital make-up of the electronic states", "method": {"name": "r²SCAN+rVV10, with Löwdin's projections of the states", "program": "our DFT code", "known_error": "In our tests on 61 crystals, our DFT code and VASP agreed within 0.05 eV on a centre and 1 point on a share nine times in ten, but another choice of orbitals often changes a share by 10 to 60% of itself, and typically moves a centre by 0.1 eV, or by 0.3 for an early metal's d and 0.7 for a metal's p."}, "notes": ["Our DFT code projects the states on free atoms' orbitals, made orthogonal by Löwdin's method, and our own script averages over energy, so counts and shares are approximate.", "A shell's centre is the mean energy of the middle 80% of its filled states, over all its element's atoms, and its marks are the means around their 10% and 90% points. Its count includes its share of the bonds, so a formally empty shell has one too.", "Energies are from the valence-band top, and states are counted down to −12 eV. A shell may have gaps between its marks, so its centre is a mean and needn't be a level. Weight in a distant band can pull a mark far out, and the centre too.", "The shares of the highest filled and the lowest empty state are means over any states that are degenerate with them. Those within 0.3 eV can differ, since a flatter band nearby can outweigh that state.", "The rest of the states lies in shells that aren't named, such as most elements' outer s, or in no orbital, as between the atoms."], "caution": "Some of these results are doubtful; see the notes after them.", "structure": {"cell": {"a": 3.741, "b": 9.692, "c": 11.175, "alpha": 111.87, "beta": 92.17, "gamma": 97.51}, "sites": [["C", "2i", 0.0098, 0.0361, 0.0645], ["C", "2i", 0.1718, 0.1919, 0.1303], ["C", "2i", 0.2673, 0.399, 0.3314], ["C", "2i", 0.2652, 0.8605, 0.4875], ["C", "2i", 0.3227, 0.8953, 0.3777], ["C", "2i", 0.377, 0.278, 0.0736], ["C", "2i", 0.4567, 0.9746, 0.6182], ["C", "2i", 0.4747, 0.5747, 0.8516], ["C", "2i", 0.4745, 0.4877, 0.2797], ["H", "2i", 0.0473, 0.8063, 0.7022], ["H", "2i", 0.0983, 0.0191, 0.8734], ["H", "2i", 0.207, 0.4358, 0.4313], ["H", "2i", 0.3125, 0.5074, 0.8944], ["H", "2i", 0.4245, 0.2278, 0.9724], ["H", "2i", 0.4022, 0.3987, 0.6595], ["O", "2i", 0.0746, 0.7466, 0.4898], ["O", "2i", 0.4011, 0.9417, 0.7146], ["N", "2i", 0.1235, 0.2572, 0.2573], ["Cl", "2i", 0.1137, 0.7695, 0.2273]], "relaxed_in": "r²SCAN+rVV10", "starting_structure": "a measured one from the Crystallography Open Database"}, "values": {"filled_shells": {"C 2p": {"electrons_per_atom": 2.4, "centre_eV": -5.98, "lower_mark_eV": -9.3, "upper_mark_eV": -2.3}, "H 1s": {"electrons_per_atom": 0.6, "centre_eV": -7.11, "lower_mark_eV": -10.1, "upper_mark_eV": -4.7}, "O 2p": {"electrons_per_atom": 4.6, "centre_eV": -3.71, "lower_mark_eV": -7.2, "upper_mark_eV": -0.9}, "N 2p": {"electrons_per_atom": 3.0, "centre_eV": -7.08, "lower_mark_eV": -10.5, "upper_mark_eV": -3.5}, "Cl 3p": {"electrons_per_atom": 5.1, "centre_eV": -3.75, "lower_mark_eV": -6.8, "upper_mark_eV": -1.9}}, "shares_within_0.3_eV_of_the_valence_band_top_percent": {"C 2p": 54, "O 2p": 26, "Cl 3p": 18, "the rest": 2}, "shares_within_0.3_eV_of_the_conduction_band_bottom_percent": {"C 2p": 78, "N 2p": 18, "O 2p": 1, "the rest": 3}, "shares_of_the_highest_filled_state_percent": {"C 2p": 54, "O 2p": 26, "Cl 3p": 18, "the rest": 2}, "shares_of_the_lowest_empty_state_percent": {"C 2p": 76, "N 2p": 20, "O 2p": 1, "the rest": 3}}, "ground_state": {"method": "r²SCAN+rVV10", "program": "our DFT code", "energy_above_hull_meV_per_atom": 308, "magnetic_order": "none"}, "notes_on_the_results": {"notes": ["What a shell has below the lowest energy that is counted, as in the 2s bands of N, O and F, is left out, so its count can be short. That limit may run through a band here, so the marks and centres of H 1s and N 2p may depend on it.", "The remaining notes are on the crystal's structure and ground state.", "Its volume ends 6% smaller than in the measured structure from which it began. The calculation leaves out thermal and zero-point expansion.", "In our tests on crystals of molecules, so narrow a gap in r²SCAN+rVV10 was typically 25 to 40% narrower than HSE06's, which may itself be too narrow."]}, "run_times": {"this_property": ["Our DFT code, r²SCAN+rVV10 single point with density of states (38 atoms, 96 k-points, 630-point k-mesh for the density of states): 3.1 min on 16 vCPUs (Intel Xeon)."]}}